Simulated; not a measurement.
{"formula": "La6AuTe5", "space_group": "C2/m", "property": "electric field gradients and quadrupole couplings", "method": {"name": "r²SCAN+rVV10", "program": "dft", "known_error": "These runs use's own PAW data, which differ from the ground state's."}, "notes": ["The gradients are for atoms at rest. Vzz is the tensor's principal value of largest size. A coupling is the size of eQVzz/h, for the isotope's tabulated quadrupole moment Q (Stone, IAEA, INDC(NDS)-0833, 2021). A site's number counts its element's sites in the structure's order.", "Spin–orbit coupling is left out, which can move the gradients at and beside Au and Te. In our tests it moved some heavy elements' by next to nothing, and Bi's in Bi₂Se₃ by over half."], "caution": "Some of these results are doubtful; see the notes after them.", "values": {"sites": {"La1": {"Vzz_1e21_V_per_m2": -4.05, "asymmetry": 0.01, "isotope": "139La", "quadrupole_coupling_size_MHz": 20.2, "highest_NQR_line_MHz": 4.32}, "La2": {"Vzz_1e21_V_per_m2": -3.75, "asymmetry": 0.05, "isotope": "139La", "quadrupole_coupling_size_MHz": 18.7, "highest_NQR_line_MHz": 4.01}, "Au": {"Vzz_1e21_V_per_m2": -7.86, "asymmetry": 0.07, "Vzz_axis": "towards a neighbouring La", "isotope": "197Au", "quadrupole_coupling_size_MHz": 104, "highest_NQR_line_MHz": 52.0}, "Te1": {"Vzz_1e21_V_per_m2": 7.11, "asymmetry": 0.29}, "Te2": {"Vzz_1e21_V_per_m2": 0.8, "asymmetry": 0.16}, "Te3": {"Vzz_1e21_V_per_m2": -3.75, "asymmetry": 0.13}}}, "structure": {"cell": {"a": 7.9, "b": 13.637, "c": 7.866, "beta": 109.63}, "sites": [["La", "4i", 0.2375, 0, 0.753], ["La", "8j", 0.2382, 0.1597, 0.2385], ["Au", "2a", 0, 0, 0], ["Te", "2d", 0, 0.5, 0.5], ["Te", "4g", 0, 0.3354, 0], ["Te", "4h", 0, 0.1749, 0.5]], "relaxed_in": "r²SCAN+rVV10", "starting_structure": "a calculated one from the Alexandria database"}, "ground_state": {"method": "r²SCAN+rVV10", "program": "dft", "energy_above_hull_meV_per_atom": 0, "magnetic_order": "none"}, "notes_on_the_results": {"notes": ["At Au, a coarser mesh of k-points changes the gradient by 10%.", "By Löwdin's projections in the DFT code, Au's d orbitals hold 9.51 electrons, and dxy + dx²−y² − (dxz + dyz)/2 − dz² is −0.01, with z along the axis of Vzz. These counts move charge from anions to cations, so they compare only between sites with like neighbours, and to about 0.03 electron. A positive imbalance makes Vzz more positive, but uneven p orbitals, which aren't counted, often outweigh it.", "The gradient at Au is less sure than the known error says. Those of linear gold(I) were 11 to 38% too small, and those of square-planar gold(III) up to 1.9 mm/s off, most of all where the measured one is near zero.", "At La1, La2, Te1, Te2 and Te3, a coarser mesh of k-points may change the gradient by up to a quarter, or by 0.04 × 10²¹ V/m² where it is small."]}, "run_times": {"this_property": ["r²SCAN+rVV10 single point with electric field gradients (12 atoms, 8×8×8 k-mesh): 49 s on 16 vCPUs (Intel Xeon).", "r²SCAN+rVV10 single point with electric field gradients on a coarser k-mesh as a check (12 atoms, 294 k-points): 84 s on 4 vCPUs (Intel Xeon).", "r²SCAN+rVV10 single point (12 atoms, 294 k-points): 39 s on 16 vCPUs (AMD EPYC).", "Together these used 29 vCPU-minutes."]}}